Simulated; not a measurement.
{"formula": "ScHf3Ir2", "space_group": "Pmc2_1", "property": "optical response and colour of a metal", "method": {"name": "r²SCAN", "program": "dft", "known_error": "In our tests on 21 metals, its reflectance near 633 nm missed the measured one by 4 percentage points in the median, but by 19 to 28 in copper, TiN and AuAl₂, and in an earlier test by 38 in VN."}, "notes": ["The spectrum is that of independent particles, without local fields or spin–orbit coupling. The free electrons' damping isn't calculated, but taken as 0.1 eV. The transitions between bands are smeared by 0.1 eV, and their lifetimes, which would smooth peaks and dips, are left out.", "A reflectance is a flat surface's at normal incidence, and the colour is that of its mirror reflection in daylight. They and ε are means over polarisations. The film is free-standing and has that mean ε, and the sunlight is AM1.5G. The sphere is far smaller than the wavelength, and a value for a range is a mean over photon energy. The dip is the lowest clear local minimum from 390 to 750 nm, and its place is only rough.", "The lowest plasmon is taken as the first energy at which ε₁ rises through zero with an ε₂ under 2, or under 5 if that zero is sharp. The strongest peak of energy loss can lie far higher. Over 8 eV ε₁ often grazes zero, so the plasmon can be many eV wide, and another zero could have counted. Its energy hasn't been tested against measurement."], "values": {"unscreened_plasma_energy_of_free_electrons_eV": 2.72, "least_unscreened_plasma_energy_over_polarisations_eV": 2.23, "polarisation_of_plasmon_and_onset": "along a", "lowest_plasmon_eV": 15.08, "interband_onset_eV": null, "reflectance_percent": {"450 nm": 42, "550 nm": 47, "633 nm": 47, "650 nm": 47}, "permittivity_at_633_nm": {"ε1": 7.1, "ε2": 18}, "dip_in_reflectance": {"wavelength_nm": 450, "reflectance_percent": 42}, "interband_ε2": {"0.5 eV": 47, "0.75 eV": 27, "1 eV": 22, "1.25 eV": 20, "1.5 eV": 18, "2 eV": 18, "3 eV": 13, "5 eV": 12}, "colour_CIELAB": {"L*": 74, "a*": 0, "b*": 5, "C*": 5}, "sunlight_absorbed_by_an_opaque_piece_percent": 51, "daylight_through_a_10_nm_film_percent": 26, "width_of_hyperbolic_range_eV": 0.0, "absorption_of_a_small_sphere_in_water_um2_per_um3": {"400 to 700 nm": 13, "700 to 1350 nm": 5.8}, "mean_interband_ε2_from_800_to_2500_nm": 24}, "structure": {"cell": {"a": 4.5, "b": 8.074, "c": 6.591}, "sites": [["Sc", "2a", 0, 0.0744, 0], ["Hf", "2a", 0, 0.3283, 0.3639], ["Hf", "2b", 0.5, 0.1684, 0.6601], ["Hf", "2b", 0.5, 0.4251, 0.0195], ["Ir", "2a", 0, 0.3421, 0.7654], ["Ir", "2b", 0.5, 0.1648, 0.2607]], "relaxed_in": "r²SCAN", "starting_structure": "a calculated one from the Alexandria database"}, "ground_state": {"method": "r²SCAN", "program": "dft", "energy_above_hull_meV_per_atom": 0, "magnetic_order": "none"}, "notes_on_the_results": {"notes": ["The free electrons' plasma energy is 2.72 eV (3.4 along a, 2.3 along b and 2.2 along c). The plasmon is given for light polarised along a, where the crystal conducts best. That polarisation's ε₁ first rises through zero at 1.11 eV, but with an ε₂ of 17 that is too damped to count as a plasmon. The lowest zero that is sharp, or has little loss, is the plasmon at 15.08 eV.", "For light polarised along a, the ε₂ of the transitions between bands is already over 1 at 0.3 eV, the lowest energy that is looked at, so no onset is given. A clear window, in which it stays under 1 just above the plasmon, is looked for only where the plasmon lies under 5 eV.", "At 633 nm, depending on the polarisation, it reflects 47% along a, 46% along b and 49% along c, a contrast of 3 points.", "The absorption of a small sphere of it in water has no strong, clear peak between 0.5 and 5 eV, but rises to 41 μm² per μm³ by 5 eV. The sphere's plasmon needs ε₁ near −3.5 and a small ε₂.", "From 0.61 eV to 1.11 eV, ε₁ is negative for one polarisation and positive for another, and that is the widest of several such stretches. But to count as hyperbolic it has to be larger in size than ε₂ in both, and no such range is 0.05 eV wide. Within that stretch it comes nearest at 0.87 eV, where ε is −8.3 + 21i along a, −1.3 + 25i along b and 11 + 27i along c."]}, "run_times": {"this_property": ["r²SCAN single point with independent-particle optics (12 atoms, 240 k-points, 120-point k-mesh for the optics, 253 bands, k·p interpolation between the k-points): 4.1 min on 4 vCPUs (AMD EPYC)."]}}